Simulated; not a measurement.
{"formula": "CuScTeO6", "space_group": "P4_2nm", "property": "altermagnetism and spin splitting", "method": {"name": "r²SCAN", "program": "dft", "known_error": "Its classing of a given order agreed with a second analysis for all 137 antiferromagnets in our tests, so it is as sure as the calculated order and structure."}, "notes": ["These values belong to the calculated collinear order, which may well not be the real one, and another order would have others.", "In the calculated order, spins are opposed in half of the Cu–Cu pairs at 4.66 Å and in half at 5.66 Å. The real crystal's pattern can be another.", "The values leave out spin–orbit coupling.", "The remaining notes are on the crystal's structure and ground state.", "r²SCAN can choose the wrong magnetic order, or give one to a crystal that really has none."], "caution": "The crystal's structure or ground state is in some doubt; see the notes after the results.", "values": {"is_altermagnet": false, "largest_spin_moment_within_a_sphere_μB": 1.03, "best_other_order_less_best_altermagnet_meV_per_magnetic_atom": -46}, "structure": {"cell": {"a": 4.656, "c": 9.206}, "sites": [["Cu", "2a", 0, 0, 0], ["Sc", "2a", 0, 0, 0.3285], ["Te", "2a", 0, 0, 0.665], ["O", "4c", 0.1846, 0.1846, 0.8277], ["O", "4c", 0.196, 0.196, 0.5097], ["O", "4c", 0.2061, 0.2061, 0.1616]], "relaxed_in": "r²SCAN", "starting_structure": "a calculated one from the Alexandria database"}, "ground_state": {"method": "r²SCAN", "program": "dft", "energy_above_hull_meV_per_atom": 54, "magnetic_order": "antiferromagnetic"}, "notes_on_the_results": {"notes": ["It isn't an altermagnet, since a translation takes one spin's atoms to the other's, which makes the two spins' bands the same at every k-point. Of the orders that were searched, the best altermagnet lies 46 meV per Cu higher. That compares the best order of each sort on the structure and k-points of the search's rougher runs, and so leaves out what each gains by relaxing.", "The remaining notes are on the crystal's structure and ground state.", "Without a U, the gap in r²SCAN of a compound with moments on an open d shell can be several times too narrow."]}}